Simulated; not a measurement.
{"formula": "LaNiSi", "space_group": "I4_1md", "property": "electron–phonon coupling and superconductivity", "method": {"name": "Harmonic phonons and their coupling to the electrons by linear response in r²SCAN, without spin–orbit coupling, and then the isotropic Eliashberg equations, with an assumed μ* of 0.13, the conventional value (arXiv:cond-mat/9604124), which we take at the phonons' root mean square energy", "program": "dft", "known_error": "In our tests on 39 superconductors it gave 0.3 to 5.5 times the measured transition temperature, and typically 1.3 times, on 20 its λ was typically 1.5 times the value inferred from experiment, and a few metals that hardly superconduct, or don't, got transitions of up to 12 K."}, "notes": ["The mesh of phonons stands for a supercell 11 Å wide. The electrons' smearing of 0.4 eV, with which the phonons were calculated, can hide a weak charge-density wave. For the sums over the Fermi surface, the phonons and their coupling were interpolated onto a much denser mesh.", "Spin fluctuations are left out, and if they are strong here they would lower the transition, or remove it.", "In our test, V and two compounds of Ni got three to five times their measured transitions, and other crystals that are rich in V, Cr or Ni may too.", "Our own script gets the gap at 0 K, which is Δ and not 2Δ, from the isotropic transition by Mitrović's fit, the coherence length from that gap, and the penetration depth from λ and the plasma energy, as means over directions for a crystal without defects.", "The remaining notes are on the crystal's structure and ground state.", "A real form can lie above another if it is made at high pressure or temperature. DFT can also misrank two forms, as r²SCAN puts rutile above anatase, and hcp Co above bcc."], "caution": "Some of these results are doubtful; see the notes after them.", "structure": {"cell": {"a": 4.193, "c": 13.943}, "sites": [["La", "4a", 0, 0, 0], ["Ni", "4a", 0, 0, 0.4097], ["Si", "4a", 0, 0, 0.5793]], "relaxed_in": "r²SCAN", "starting_structure": "a calculated one from the Materials Project"}, "values": {"electron_phonon_coupling_lambda": 0.77, "lambda_by_the_element_that_moves": {"La": 0.33, "Ni": 0.21, "Si": 0.23}, "three_lowest_branches_share_of_lambda_percent": 29, "most_strongly_coupled_share_of_the_zone_that_gives_half_of_lambda_percent": 43, "superconducting_temperature_K": 5.3, "superconducting_temperature_at_other_mu_star_K": {"0.10": 7.0, "0.16": 3.9}, "superconducting_temperature_anisotropic_K": 6.3, "superconducting_temperature_by_mcmillans_formula_K": 5.9, "superconducting_temperature_by_allen_and_dynes_formula_K": 6.1, "superconducting_gap_meV": 0.84, "gap_spread_percent": 30, "london_penetration_depth_nm": 97, "coherence_length_nm": 36, "sommerfeld_coefficient_with_phonon_enhancement_mJ_per_K2_per_mol_of_formula_units": 11, "states_of_both_spins_at_fermi_level_per_eV_per_atom": 0.87, "plasma_energy_eV": 2.7, "root_mean_square_fermi_speed_1e6_m_per_s": 0.26, "coupling_weighted_logarithmic_mean_phonon_energy_meV": 15, "coupling_weighted_root_mean_square_phonon_energy_meV": 19, "lambda_times_mean_square_phonon_energy_meV2": 290, "phonon_energy_below_which_half_of_lambda_lies_meV": 15, "highest_phonon_energy_meV": 38}, "measured": ["The measured electron–phonon coupling is 0.48, by McMillan's formula, from the critical and Debye temperatures, on a polycrystal (Sajilesh et al., arXiv:2006.12172, 2020).", "The measured superconducting critical temperature is 1.25 K, by magnetic susceptibility, on a polycrystal (Sajilesh et al., arXiv:2006.12172, 2020).", "The measured Sommerfeld coefficient is 8.89 mJ/K² per mole of formula units, from the normal-state heat capacity, on a polycrystal (Lee et al., Physical Review B, 1994).", "The coupling isn't measured directly. It is fitted to a tunnelling spectrum, or worked out from the critical temperature with an assumed Coulomb repulsion.", "A measured coefficient includes the enhancement of the electrons' mass by phonons and by spin fluctuations.", "Measured: Sommerfeld coefficient 2.96 mJ/(K² mol of atoms) (from the normal-state heat capacity, on a polycrystal).", "Measured: electron–phonon coupling constant 0.48 (polycrystal, by McMillan's formula, from Tc and the calorimetric Debye temperature).", "Measured: superconducting temperature 1.23 K."], "ground_state": {"method": "r²SCAN", "program": "dft", "energy_above_hull_meV_per_atom": 26, "magnetic_order": "none"}, "notes_on_the_results": {"notes": ["The density of states is averaged over much less than 0.1 eV, and a mean over that range differs from it.", "The anisotropic transition temperature is from equations that let the gap vary over the Fermi surface, and follow the density of states away from the Fermi level. At a quarter of that temperature, the middle 90% of the states at the Fermi level have gaps of 0.85 to 1.15 meV, a spread of 30% of their mean.", "With an eighth of the points on the mesh for the Fermi surface, λ comes out 1% lower, and the transition 0.2 K lower. The full mesh's density of states is within 3% of the converged one. The phonons' own mesh wasn't refined. The phonons were calculated directly at none of the wavevectors that would double the primitive cell, so an instability there could be missed.", "The remaining notes are on the crystal's structure and ground state.", "The crystal lies 26 meV per atom above another structure of this formula, one from Alexandria in space group P2_13."]}, "run_times": {"this_property": ["r²SCAN single point, 2 runs (6 atoms): 4 s (72 k-points) and 16 s (800 k-points) on 4 vCPUs.", "r²SCAN relaxation (6 atoms, 400 k-points, 2 steps): 14 s on 4 vCPUs (Intel Xeon).", "r²SCAN DFPT electron–phonon coupling with its ground state, Boltzmann resistivity and Eliashberg equations (6 atoms, 243 k-points, 9-point q-mesh, 4,608-point fine k- and q-mesh): 23 min on 16 vCPUs (AMD EPYC).", "Together these used 6.1 vCPU-hours."]}}